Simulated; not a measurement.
{"formula": "YMgNi4", "space_group": "F-43m", "property": "magnetic moments under pressure", "method": {"name": "r²SCAN, from cells of slightly less and more volume with the shape and atoms relaxed, at 0 K", "program": "dft", "known_error": "In our tests of r²SCAN on three strongly magnetic metals, the net moment's fall with pressure was within 12% of the measured one in two of them, but three times too small in YFe₂, and in 29 crystals whose d ln m/d ln V was 1 or more, another meta-GGA found no magnetic order in half, and typically differed by a factor of two in the rest."}, "caution": "Some of these results are doubtful; see the notes after them.", "values": {"log_moment_slope_with_log_volume": null, "hydrostatic_bulk_modulus_GPa": 132}, "structure": {"cell": {"a": 6.944}, "sites": [["Y", "4a", 0, 0, 0], ["Mg", "4c", 0.25, 0.25, 0.25], ["Ni", "16e", 0.6236, 0.6236, 0.6236]], "relaxed_in": "r²SCAN", "starting_structure": "a calculated one from the Materials Project"}, "ground_state": {"method": "r²SCAN", "program": "dft", "energy_above_hull_meV_per_atom": 0, "magnetic_order": "ferromagnetic", "kind_of_order_is_decided_in_this_method": false}, "notes_on_the_results": {"notes": ["With 2% less and more volume (steps of 0.02 in ln V), and the shape and atoms relaxed, in the same magnetic order, the pressure changes by +2.73 and −2.53 GPa, which is a bulk modulus of 132 GPa.", "The integral of the spin density's size, which is 0.14 μB per atom, changes by −30.14% when squeezed and by +15.74% when stretched. Those make no single slope, as where the spin state changes. The squeezed side alone gives a d ln m/d ln V of 15.07 and the stretched side 7.87, and neither counts as a result.", "The remaining notes are on the crystal's structure and ground state.", "The magnetic order is undecided, since the lowest states are too close to rank with confidence. DFT often gives a metal weak moments that the real one lacks, so this one's may not be real."]}, "run_times": {"this_property": ["r²SCAN relaxation in a fixed cell, 3 runs (6 atoms, 1,024 k-points, spin-polarised): from 8 s (1 step) to 12 s (3 steps) on 16 vCPUs (AMD EPYC), summing to 29 s."]}}